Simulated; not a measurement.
{"formula": "LaBi3Te6", "space_group": "P2_1/m", "property": "point defect", "of": {"defect": "Te on Bi's site", "site": ["Bi", "2e", 0.9598, 0.25, 0.6953]}, "method": {"name": "r²SCAN+rVV10 supercell at one k-point, searched from several starting structures in PBEsol, corrected for its size, and set against HSE06's band edges", "program": "VASP 6.6.1, with our DFT code for the band edges and the permittivity, and pydefect 0.10.1 for the correction"}, "notes": ["Charges from +1 to −1 were calculated, in a supercell of 60 atoms whose images lie 13.1 Å apart. There, at one mean-value k-point, away from Γ, VASP relaxed 13 defect structures with PBEsol, and then, with r²SCAN+rVV10, the best at each charge that the defect held. A relaxation stops, often at its first step in the second functional, once it is predicted to gain under 4 meV more in the first or 8 meV in the second, and that gain is counted. One that runs out of steps may have up to 50 meV left. The size correction (after Kumagai and Oba) uses a static permittivity of 25 to 43 by axis. Of three sites it is on the one that is lowest at a charge of +1, by 0.14 and 0.25 eV in PBEsol. Its other charges were started only there, and on another site its levels may differ.", "The remaining notes are on the crystal's structure and ground state.", "The ground state's band edges weren't searched for again with spin–orbit coupling, so its gap with that may be too wide. The ground state's two gaps alone don't show whether spin–orbit coupling has inverted the bands.", "Without spin–orbit coupling, the gap in r²SCAN+rVV10 of a compound of Pb, Bi or Po can be far wider than the real one, as it is in PbTe and Bi₂Te₃.", "With spin–orbit coupling a gap in r²SCAN+rVV10 is usually too narrow, unless the bands are inverted, so it needn't be nearer the real one than the gap without."], "caution": "Some of these results are doubtful; see the notes after them.", "structure": {"cell": {"a": 13.141, "b": 4.403, "c": 13.132, "beta": 110.34}, "sites": [["La", "2e", 0.1959, 0.25, 0.0437], ["Bi", "2e", 0.3423, 0.25, 0.4501], ["Bi", "2e", 0.6028, 0.25, 0.1483], ["Bi", "2e", 0.9598, 0.25, 0.6953], ["Te", "2e", 0.1217, 0.25, 0.4759], ["Te", "2e", 0.2342, 0.25, 0.8005], ["Te", "2e", 0.5626, 0.25, 0.3862], ["Te", "2e", 0.6011, 0.25, 0.9201], ["Te", "2e", 0.7577, 0.25, 0.7478], ["Te", "2e", 0.9721, 0.25, 0.1081]], "relaxed_in": "r²SCAN+rVV10", "starting_structure": "a calculated one from the Alexandria database"}, "values": {"host_band_gap_eV": 1.13, "stable_charges": [1, 0, -1], "transition_levels": [{"charges": "+1/0", "above_valence_band_eV": 0.58, "below_conduction_band_eV": 0.54}, {"charges": "0/-1", "above_valence_band_eV": 0.61, "below_conduction_band_eV": 0.51}], "formation_energy_with_fermi_level_at_valence_band_top_eV": {"+1": 1.08, "0": 1.67, "-1": 2.28}, "formation_energy_with_fermi_level_in_mid_gap_eV": 1.65, "growth_for_these_energies": {"favours_the_defect": "most", "chemical_potentials_from_elements_at_0_K_eV": {"Te": -0.42, "Bi": -0.04}, "in_equilibrium_with": ["the phases into which the crystal would decompose, in its place", "solid Bi₄Te₃ from the Materials Project", "solid Bi₂Te₃ from the Materials Project"]}, "unpaired_electrons": {"+1": 0, "0": 1, "-1": 0}, "capture_of_a_carrier": {"charge_before": 0, "captures": "hole", "zero_phonon_line_eV": 0.58, "relaxation_energy_eV": 0.24, "mean_phonon_energy_meV": 11, "huang_rhys_factor": 21.5, "classical_barrier_to_nonradiative_capture_eV": 0.13, "emission_peak_if_radiative_eV": 0.35, "emission_width_at_300_K_eV": 0.26}}, "ground_state": {"method": "r²SCAN+rVV10", "program": "our DFT code", "energy_above_hull_meV_per_atom": 27, "magnetic_order": "none"}, "notes_on_the_results": {"notes": ["Aligned by the mean electrostatic potential, HSE06's valence-band top lies 0.15 eV below r²SCAN+rVV10's, and its conduction-band bottom 0.08 eV above r²SCAN+rVV10's, whose gap is 0.90 eV with the supercell's settings. These values leave out spin–orbit coupling, which narrows the ground state's gap by 0.79 eV. Unless it is said below, a deep level stays put while those edges move, so its depth changes by that edge's shift.", "At a charge of +1, it has 6 Te at 2.90 to 3.40 Å, where Bi had 6 Te at 2.97 to 3.38 Å. At a charge of 0, with one unpaired electron and 65% of the atoms' spin on two Te and one Bi, it has 6 Te at 2.89 to 3.42 Å, where Bi had 6 Te at 2.97 to 3.38 Å. At a charge of −1, it has 5 Te at 2.84 to 3.45 Å, where Bi had 6 Te at 2.97 to 3.38 Å (of which 1 Te is now 3.51 Å away).", "These energies put the crystal 27 meV per atom above its competing phases of other formulas, which is within the functional's error, so it is taken as level with them, which narrows the chemical potentials' range or fixes them.", "At a charge of 0 the defect can capture a hole from the valence-band top, which frees 0.58 eV. The atoms then move, by 5.1 amu^½ Å in mass-weighted distance, and give 0.24 eV to phonons, so the emission peaks at 0.35 eV. Of that relaxation, 0.05 eV is the correction for the cell's size, mostly for the ions' polarisation beyond it. The motion and its forces are only those within the cell. By the forces that set off that motion, the phonons' mean energy is 11 meV, and so the Huang–Rhys factor is 22. That makes the band 0.12 eV wide at half its height in the cold, and 0.26 eV at 300 K. The two states' parabolas cross 0.13 eV up, which is the classical barrier to capture without light. Any error in HSE06's gap passes into these energies. Stiff modes rule the phonons' mean energy, so the Huang–Rhys factor is a lower bound. In our tests in GaN, this method's emission peaks were 0.15 to 0.9 eV too low.", "The charge 0 is stable by only 0.01 eV, which is within this method's error, so it may not be stable at all. Only the nearest neighbours are listed, so longer bonds may be left out."], "on_the_method": {"known_error": "This sort of defect wasn't checked systematically, but donors' levels deeper than 0.1 eV were 0.4 eV from measured ones on average, and anion vacancies' 0.6 eV; formation energies were 0.5 eV off for Schottky and Frenkel pairs, nearly all in halides, and a like calculation of neutral oxygen vacancies was 0.8 eV off."}}, "run_times": {"this_property": ["Our DFT code, r²SCAN single point (20 atoms, 18 k-points): 17 s on 4 vCPUs (AMD EPYC).", "Our DFT code, r²SCAN single point (20 atoms, 56 k-points): 16 s on 16 vCPUs (AMD EPYC).", "Our DFT code, r²SCAN single point with band energies, 4 runs (20 atoms): from 13 s (36 k-points, bands at 4 k-points) to 28 s (18 k-points, bands at 45 k-points) on 16 vCPUs (AMD EPYC), summing to 90 s.", "Our DFT code, HSE06 single point with band energies (20 atoms, 18 k-points, bands at 3 k-points): 6.2 min on 32 vCPUs (AMD EPYC).", "Our DFT code, r²SCAN DFPT Γ-point phonons, permittivity and Born charges with their ground state (20 atoms, 36 k-points, 256-point k-mesh for the field's response in a reduced basis): 54 min on 16 vCPUs (AMD EPYC).", "Our DFT code, r²SCAN DFPT permittivity and Born charges with their ground state (20 atoms, 140 k-points, further k-points of its own for the field's response): 6.6 min on 16 vCPUs (AMD EPYC).", "pydefect, finite-size charge corrections, 17 runs: 2 to 4 s each on 4 vCPUs (Intel Xeon), summing to 37 s.", "Its runs, timed or not, include those on the perfect crystal, and any on an element, but not those behind its hull of competing phases."]}}